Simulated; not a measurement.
{"formula": "HfNiIrAl", "space_group": "F-43m", "property": "Bader charges", "method": {"name": "r²SCAN, with Bader's analysis of the density", "program": "our DFT code", "known_error": "In our tests on over 100 crystals, our DFT code's and VASP's mean charges of an element differed by 0.01 e in the median, and by about 0.3 e at most, in perchlorates, where our DFT code's match a calculation with all the electrons."}, "notes": ["A Bader charge is not an oxidation state: in a salt it's usually smaller, and in an alloy it also counts how the atoms share the space.", "Our own script averages the atoms' charges, and gives any maximum of the density on a bond between two like atoms of a non-metal or metalloid to those atoms.", "Electrons between the atoms, as in an electride, count as an atom's unless the density has a maximum there.", "The values leave out spin–orbit coupling.", "The remaining notes are on the crystal's structure and ground state.", "r²SCAN can give a metal moments that are too large, or that the real one lacks, and can choose the wrong order."], "values": {"mean_charges_e": {"Hf": 1.7, "Ni": -0.64, "Ir": -2.84, "Al": 1.78}, "mean_basin_volumes_Å3": {"Hf": 12.0, "Ni": 14.4, "Ir": 26.2, "Al": 6.7}}, "structure": {"cell": {"a": 6.195}, "sites": [["Hf", "4a", 0, 0, 0], ["Ni", "4c", 0.25, 0.25, 0.25], ["Ir", "4d", 0.75, 0.75, 0.75], ["Al", "4b", 0.5, 0.5, 0.5]], "relaxed_in": "r²SCAN", "starting_structure": "a calculated one from the Alexandria database"}, "ground_state": {"method": "r²SCAN", "program": "our DFT code", "energy_above_hull_meV_per_atom": 9, "magnetic_order": "antiferromagnetic"}, "notes_on_the_results": {"notes": ["The remaining notes are on the crystal's structure and ground state.", "Spin–orbit coupling takes the ground state's density of states at the Fermi level from 0.05 to 0.10 per eV per atom."]}, "run_times": {"this_property": ["Our DFT code, r²SCAN single point with Bader charges (8 atoms, 2,048 k-points, spin-polarised): 54 s on 16 vCPUs (AMD EPYC)."]}}